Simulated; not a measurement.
{"material": "YNi on SiGe(110)", "family": "metallic compounds on silicon and germanium", "design": {"semiconductor": "SiGe", "face": "(110)", "contact": "YNi"}, "name": "YNi on SiGe(110)", "semiconductor": "SiGe", "semiconductor_face": "(110)", "contact": "YNi", "contact_structure": "relaxed from COD 2106095", "contact_space_group": "Pnma", "spin": "none, so any magnetic order is left out", "terminating_element": null, "segregated_element": null, "method": "Periodic cells of alternating semiconductor and contact, each with two interfaces and its own orientation of the contact, which takes the strain. The learned potential PET-MAD chose each cell's endings and arrangement. Our DFT code then relaxed all but the semiconductor's middle in r²SCAN (PAW, 480 eV). A barrier joins r²SCAN's Fermi level to the bulk's HSE06 band edges through the electrostatic potential in that middle, with spin–orbit coupling in the valence edge. It and the interface energy are means of the cell's two interfaces. The interface energy is against the bulk semiconductor and the strained contact, whose strain energy is the learned potential's, at the chemical potentials given, which are in the middle of any range that is left free, and against the pure element for any added atoms. That with no reservoir has each cell at the potentials that favour it least, of those that the two crystals allow. A relaxation has settled once its forces are under 0.12 eV/Å and the next step promises under 0.03 eV, or once they are under 0.35 eV/Å and two steps have gained under 0.03 eV.", "check_against_measurements": {"summary": "This method failed its comparison with measurements on such contacts. Against published barriers of 12 compound contacts on Si and Ge, half of them sputtered nitrides and most with one reading, it was 0.30 eV off (root mean square). The difference between two contacts was 0.36 eV off, which is worse than the 0.26 eV of predicting none, and had the right sign in only 7 of 18 pairs that differ by 0.2 eV or more. Three of the nitrides, including the worst miss, had an amorphous layer at the interface, which the calculation lacks, but it fails without them too. SiGe and interface energies are unchecked. So these values are this method's, and aren't known to be a real contact's.", "properties": {}}, "notes": ["every interface is clean and at 0 K; the search lets the outer 3 to 4 Å of each crystal mix, which for a reactive metal can take up most or all of the contact, as that may be only 11 Å thick", "the search is short and can miss the lowest arrangement, and the barriers have no image lowering or band bending", "the k-mesh is shifted to leave out the zone's centre, so states at a band's very edge aren't sampled; a negative barrier means that the Fermi level lies in the band, and its size is rough", "VASP supplied the band edges' small steps from the k-mesh to the true extrema, and the spin–orbit shift", "SiGe is an ordered crystal, which stands for the alloy with equal parts"], "caution": "Some of these results are doubtful; see the notes after them.", "electron_barrier_eV": 0.6, "hole_barrier_eV": 0.44, "hse06_band_gap_eV": 1.03, "interface_energy_J_per_m2": -1.04, "interface_energy_with_no_reservoir_J_per_m2": -0.67, "values_are": "means over the cells", "cells_without_a_result": 0, "barrier_standard_error_eV": 0.1, "barrier_standard_error_is": "from the 0.14 eV by which such a contact's cells usually scatter", "chemical_potentials_against_the_elements_eV": {"Si": 0.01, "Ge": 0.01, "Y": -0.39, "Ni": -0.39}, "cells": [{"contact_face": "(110)", "contact_strains_percent": [1.0, -5.1], "area_angstrom2": 43.5, "formula": "Ge28Ni14Si28Y18", "electron_barrier_eV": 0.64, "hole_barrier_eV": 0.4, "interface_energy_J_per_m2": -1.17, "k_mesh": [6, 4, 1], "largest_force_eV_per_angstrom": 0.049, "relaxation_settled": true, "thickest_mixed_layer_angstrom": 2.9, "contact_atoms": 32, "contact_atoms_over_3.6_angstrom_from_the_semiconductors": 14, "structure_from_the_learned_potential": {"lattice_angstrom": [[0.0, 5.545, 0.0], [-7.841, 0.0, 0.0], [-0.441, -0.593, 41.66]], "species": ["Ni", "Ni", "Y", "Y", "Si", "Ge", "Si", "Ni", "Y", "Y", "Si", "Ni", "Ge", "Si", "Si", "Ge", "Ge", "Ge", "Si", "Ge", "Si", "Si", "Si", "Ge", "Ge", "Si", "Si", "Ge", "Ge", "Si", "Si", "Ge", "Ge", "Si", "Si", "Ge", "Ge", "Si", "Si", "Ge", "Ge", "Si", "Si", "Ge", "Ge", "Si", "Si", "Ge", "Ge", "Ge", "Ge", "Si", "Si", "Si", "Ge", "Si", "Ge", "Ge", "Si", "Ge", "Y", "Y", "Si", "Si", "Ge", "Ge", "Y", "Y", "Ni", "Ni", "Y", "Y", "Ni", "Ni", "Y", "Y", "Ni", "Ni", "Y", "Y", "Ni", "Ni", "Y", "Y", "Ni", "Ni", "Y", "Y"], "cartesian_positions_angstrom": [[-0.872, 3.338, -16.592], [-5.485, 0.727, -15.459], [-6.317, 3.576, -15.096], [-2.726, 1.984, -14.864], [-1.293, 4.614, -14.81], [-3.811, 4.834, -14.211], [-7.608, 0.972, -14.298], [-0.543, 2.822, -13.157], [-5.378, 1.124, -12.453], [-1.611, 5.35, -12.123], [-2.548, 2.58, -11.945], [-4.3, 4.051, -11.945], [-6.698, 3.796, -11.73], [-3.987, 5.363, -10.055], [-7.625, 5.49, -9.849], [-2.008, 1.343, -9.803], [-5.858, 1.572, -9.732], [-3.935, 4.182, -7.919], [-1.973, 2.767, -7.881], [0.01, 4.15, -7.853], [-5.865, 2.792, -7.75], [-3.903, -0.016, -5.916], [-0.014, -0.005, -5.89], [-5.872, 1.354, -5.85], [-1.961, 1.399, -5.893], [-1.96, 2.772, -3.921], [-5.881, 2.772, -3.921], [-3.921, 4.158, -3.921], [0.0, 4.158, -3.921], [0.0, 0.0, -1.96], [-3.921, 0.0, -1.96], [-1.96, 1.386, -1.96], [-5.881, 1.386, -1.96], [-5.881, 2.772, 0.0], [-1.96, 2.772, 0.0], [0.0, 4.158, 0.0], [-3.921, 4.158, 0.0], [-3.921, 0.0, 1.96], [0.0, 0.0, 1.96], [-5.881, 1.386, 1.96], [-1.96, 1.386, 1.96], [-1.96, 2.772, 3.921], [-5.881, 2.772, 3.921], [-3.921, 4.158, 3.921], [0.0, 4.158, 3.921], [-0.007, 0.005, 5.873], [-3.922, 0.0, 5.885], [-1.962, 1.387, 5.891], [-5.884, 1.393, 5.902], [-0.033, 4.145, 7.821], [-3.893, 4.137, 7.829], [-5.877, 2.8, 7.868], [-1.97, 2.717, 7.898], [-0.104, 0.042, 9.742], [-5.812, 1.358, 9.793], [-3.902, 5.411, 9.854], [-2.074, 1.514, 10.021], [-7.597, 3.928, 11.528], [-5.127, 2.23, 12.02], [-5.282, 4.865, 12.09], [-2.622, 3.89, 12.273], [-7.767, 1.212, 12.405], [-3.079, 1.172, 12.921], [-0.452, 3.79, 14.32], [-4.007, 5.246, 14.664], [-6.591, 5.478, 14.952], [-5.263, 2.566, 14.964], [-1.568, 1.215, 15.528], [-2.328, 3.998, 15.778], [-6.944, 1.234, 16.895], [-7.733, 3.967, 17.26], [-4.568, 5.442, 17.533], [-5.447, 2.619, 18.143], [-1.903, 5.546, 18.201], [-2.793, 2.736, 18.708], [-7.529, 1.224, 19.508], [-0.587, 4.08, 19.936], [-4.849, 1.33, 20.198], [-5.704, 4.014, 20.771], [-2.646, 5.518, 21.142], [-3.499, 2.666, 21.733], [-7.744, 5.485, 21.935], [-0.82, 2.778, 22.384], [-5.544, 1.268, 23.237], [-6.42, 3.988, 23.698], [-2.875, 1.382, 23.757], [-3.79, 4.083, 24.455], [-0.593, 5.542, 24.551]]}, "structure_relaxed_in_r2scan": {"lattice_angstrom": [[0.0, 5.545, 0.0], [-7.841, 0.0, 0.0], [-0.464, -0.594, 41.654]], "species": ["Ni", "Ni", "Y", "Y", "Si", "Ge", "Si", "Ni", "Y", "Y", "Si", "Ni", "Ge", "Si", "Si", "Ge", "Ge", "Ge", "Si", "Ge", "Si", "Si", "Si", "Ge", "Ge", "Si", "Si", "Ge", "Ge", "Si", "Si", "Ge", "Ge", "Si", "Si", "Ge", "Ge", "Si", "Si", "Ge", "Ge", "Si", "Si", "Ge", "Ge", "Si", "Si", "Ge", "Ge", "Ge", "Ge", "Si", "Si", "Si", "Ge", "Si", "Ge", "Ge", "Si", "Ge", "Y", "Y", "Si", "Si", "Ge", "Ge", "Y", "Y", "Ni", "Ni", "Y", "Y", "Ni", "Ni", "Y", "Y", "Ni", "Ni", "Y", "Y", "Ni", "Ni", "Y", "Y", "Ni", "Ni", "Y", "Y"], "cartesian_positions_angstrom": [[-0.874, 3.313, -16.594], [-5.525, 0.659, -15.445], [-6.334, 3.543, -15.112], [-2.746, 1.983, -14.857], [-1.31, 4.579, -14.813], [-3.822, 4.831, -14.213], [-7.582, 0.93, -14.246], [-0.536, 2.809, -13.188], [-5.344, 1.096, -12.445], [-1.591, 5.314, -12.124], [-2.554, 2.534, -11.956], [-4.276, 4.038, -11.904], [-6.696, 3.76, -11.732], [-3.972, 5.363, -10.046], [-7.63, 5.517, -9.846], [-1.999, 1.356, -9.817], [-5.854, 1.587, -9.735], [-3.932, 4.203, -7.91], [-1.968, 2.776, -7.888], [0.018, 4.168, -7.857], [-5.863, 2.807, -7.744], [-3.897, -0.002, -5.904], [-0.017, 0.003, -5.887], [-5.874, 1.358, -5.852], [-1.96, 1.416, -5.896], [-1.96, 2.772, -3.921], [-5.881, 2.772, -3.921], [-3.921, 4.158, -3.921], [0.0, 4.158, -3.921], [0.0, 0.0, -1.96], [-3.921, 0.0, -1.96], [-1.96, 1.386, -1.96], [-5.881, 1.386, -1.96], [-5.881, 2.772, 0.0], [-1.96, 2.772, 0.0], [0.0, 4.158, 0.0], [-3.921, 4.158, 0.0], [-3.921, 0.0, 1.96], [0.0, 0.0, 1.96], [-5.881, 1.386, 1.96], [-1.96, 1.386, 1.96], [-1.96, 2.772, 3.921], [-5.881, 2.772, 3.921], [-3.921, 4.158, 3.921], [0.0, 4.158, 3.921], [0.002, 0.005, 5.873], [-3.919, -0.002, 5.885], [-1.956, 1.382, 5.887], [-5.883, 1.395, 5.903], [-0.024, 4.151, 7.829], [-3.882, 4.143, 7.831], [-5.866, 2.799, 7.872], [-1.96, 2.723, 7.882], [-0.081, 0.071, 9.74], [-5.758, 1.341, 9.796], [-3.839, 5.413, 9.851], [-2.04, 1.555, 10.018], [-7.567, 3.89, 11.45], [-5.129, 2.223, 12.012], [-5.288, 4.836, 12.087], [-2.599, 3.901, 12.212], [-7.77, 1.226, 12.439], [-3.078, 1.208, 12.93], [-0.453, 3.834, 14.301], [-3.979, 5.238, 14.648], [-6.592, 5.496, 14.927], [-5.283, 2.594, 14.953], [-1.534, 1.23, 15.512], [-2.305, 4.047, 15.764], [-6.924, 1.267, 16.873], [-7.734, 3.981, 17.234], [-4.571, 5.429, 17.545], [-5.456, 2.618, 18.185], [-1.911, 5.5, 18.186], [-2.786, 2.724, 18.712], [-7.526, 1.219, 19.482], [-0.586, 4.088, 19.905], [-4.855, 1.337, 20.197], [-5.716, 4.02, 20.779], [-2.645, 5.517, 21.128], [-3.527, 2.641, 21.753], [-7.764, 5.444, 21.951], [-0.853, 2.776, 22.388], [-5.588, 1.254, 23.221], [-6.451, 4.01, 23.703], [-2.897, 1.346, 23.734], [-3.809, 4.058, 24.421], [-0.618, 5.533, 24.591]]}}, {"contact_face": "(100)", "contact_strains_percent": [1.0, -3.7], "area_angstrom2": 43.5, "formula": "Ge26Ni13Si26Y19", "electron_barrier_eV": 0.56, "hole_barrier_eV": 0.47, "interface_energy_J_per_m2": -0.91, "k_mesh": [4, 4, 1], "largest_force_eV_per_angstrom": 0.076, "relaxation_settled": true, "thickest_mixed_layer_angstrom": 1.9, "contact_atoms": 32, "contact_atoms_over_3.6_angstrom_from_the_semiconductors": 20, "structure_from_the_learned_potential": {"lattice_angstrom": [[3.921, 5.545, 0.0], [-3.921, 5.545, 0.0], [-1.76, 1.203, 40.722]], "species": ["Ni", "Ni", "Ni", "Ni", "Y", "Y", "Y", "Y", "Si", "Si", "Ge", "Ge", "Y", "Y", "Si", "Si", "Ge", "Ge", "Ge", "Ge", "Si", "Si", "Si", "Si", "Ge", "Ge", "Si", "Si", "Ge", "Ge", "Si", "Si", "Ge", "Ge", "Si", "Si", "Ge", "Ge", "Si", "Si", "Ge", "Ge", "Si", "Si", "Ge", "Ge", "Si", "Si", "Ge", "Ge", "Ge", "Ge", "Si", "Si", "Si", "Ge", "Si", "Ge", "Y", "Ni", "Ge", "Ge", "Si", "Si", "Y", "Y", "Y", "Y", "Ni", "Ni", "Ni", "Ni", "Y", "Y", "Y", "Y", "Ni", "Ni", "Ni", "Ni", "Y", "Y", "Y", "Y"], "cartesian_positions_angstrom": [[-1.948, 5.698, -17.148], [1.973, 5.699, -17.147], [0.012, 7.033, -16.621], [0.012, 1.489, -16.622], [0.014, 9.861, -15.611], [0.014, 4.316, -15.611], [-1.946, 7.058, -14.526], [1.974, 7.058, -14.526], [1.974, 4.213, -13.301], [-1.947, 4.213, -13.301], [0.017, 5.682, -12.676], [0.017, 0.138, -12.676], [0.013, 2.906, -11.471], [0.014, 8.451, -11.471], [0.013, 5.506, -9.988], [0.013, 11.05, -9.988], [-1.946, 6.945, -9.844], [1.974, 6.945, -9.844], [0.006, 4.156, -7.893], [0.006, 9.701, -7.893], [1.965, 2.744, -7.855], [-1.955, 2.744, -7.855], [-3.918, 5.536, -5.907], [0.003, 5.536, -5.907], [-1.956, 6.929, -5.875], [1.965, 6.929, -5.875], [-1.96, 8.317, -3.921], [-1.96, 2.772, -3.921], [0.0, 9.703, -3.921], [0.0, 4.158, -3.921], [0.0, 0.0, -1.96], [0.0, 5.545, -1.96], [-1.96, 6.931, -1.96], [1.96, 6.931, -1.96], [-1.96, 8.317, 0.0], [-1.96, 2.772, 0.0], [0.0, 9.703, 0.0], [0.0, 4.158, 0.0], [-3.921, 5.545, 1.96], [0.0, 5.545, 1.96], [-1.96, 6.931, 1.96], [1.96, 6.931, 1.96], [1.96, 2.772, 3.921], [-1.96, 2.772, 3.921], [0.0, 9.703, 3.921], [0.0, 4.158, 3.921], [-3.927, 5.557, 5.894], [0.001, 5.532, 5.896], [-1.951, 6.922, 5.871], [1.948, 6.939, 5.89], [0.005, 4.074, 7.829], [-0.027, 9.72, 7.865], [-1.935, 8.266, 7.85], [1.919, 8.316, 7.866], [0.019, 5.496, 9.79], [-1.838, 6.967, 9.849], [0.003, 0.085, 9.81], [1.833, 7.01, 9.876], [0.078, 2.784, 11.234], [1.02, 7.926, 12.03], [-3.758, 5.241, 12.194], [0.268, 5.568, 12.307], [2.111, 4.029, 13.012], [-1.762, 4.042, 13.072], [-1.778, 6.845, 14.056], [2.224, 6.817, 14.198], [0.192, 9.538, 15.238], [0.204, 4.044, 15.273], [0.234, 1.312, 16.261], [0.186, 6.867, 16.279], [-1.76, 8.191, 16.781], [-1.75, 2.633, 16.806], [2.174, 5.51, 17.847], [-1.764, 5.499, 17.84], [0.21, 2.751, 18.876], [0.2, 8.285, 18.868], [-3.71, 5.46, 19.919], [0.206, 5.46, 19.918], [-1.754, 4.092, 20.432], [2.17, 4.096, 20.437], [2.168, 6.802, 21.484], [-1.751, 6.8, 21.487], [0.21, 4.04, 22.51], [0.209, 9.584, 22.511]]}, "structure_relaxed_in_r2scan": {"lattice_angstrom": [[3.921, 5.545, 0.0], [-3.921, 5.545, 0.0], [-1.763, 1.223, 40.692]], "species": ["Ni", "Ni", "Ni", "Ni", "Y", "Y", "Y", "Y", "Si", "Si", "Ge", "Ge", "Y", "Y", "Si", "Si", "Ge", "Ge", "Ge", "Ge", "Si", "Si", "Si", "Si", "Ge", "Ge", "Si", "Si", "Ge", "Ge", "Si", "Si", "Ge", "Ge", "Si", "Si", "Ge", "Ge", "Si", "Si", "Ge", "Ge", "Si", "Si", "Ge", "Ge", "Si", "Si", "Ge", "Ge", "Ge", "Ge", "Si", "Si", "Si", "Ge", "Si", "Ge", "Y", "Ni", "Ge", "Ge", "Si", "Si", "Y", "Y", "Y", "Y", "Ni", "Ni", "Ni", "Ni", "Y", "Y", "Y", "Y", "Ni", "Ni", "Ni", "Ni", "Y", "Y", "Y", "Y"], "cartesian_positions_angstrom": [[-1.949, 5.691, -17.165], [1.971, 5.698, -17.16], [0.011, 7.016, -16.637], [0.013, 1.47, -16.638], [0.014, 9.844, -15.584], [0.008, 4.3, -15.584], [-1.949, 7.043, -14.486], [1.971, 7.041, -14.485], [1.971, 4.171, -13.29], [-1.949, 4.17, -13.289], [0.01, 5.647, -12.738], [0.012, 0.102, -12.739], [0.01, 2.869, -11.431], [0.009, 8.414, -11.431], [0.009, 5.512, -9.981], [0.01, 11.057, -9.981], [-1.951, 6.942, -9.819], [1.97, 6.941, -9.82], [0.005, 4.17, -7.877], [0.005, 9.714, -7.877], [1.966, 2.757, -7.846], [-1.955, 2.757, -7.846], [-3.917, 5.549, -5.892], [0.003, 5.549, -5.892], [-1.957, 6.94, -5.872], [1.964, 6.94, -5.872], [-1.96, 8.317, -3.921], [-1.96, 2.772, -3.921], [0.0, 9.703, -3.921], [0.0, 4.158, -3.921], [0.0, 0.0, -1.96], [0.0, 5.545, -1.96], [-1.96, 6.931, -1.96], [1.96, 6.931, -1.96], [-1.96, 8.317, 0.0], [-1.96, 2.772, 0.0], [0.0, 9.703, 0.0], [0.0, 4.158, 0.0], [-3.921, 5.545, 1.96], [0.0, 5.545, 1.96], [-1.96, 6.931, 1.96], [1.96, 6.931, 1.96], [1.96, 2.772, 3.921], [-1.96, 2.772, 3.921], [0.0, 9.703, 3.921], [0.0, 4.158, 3.921], [-3.921, 5.549, 5.893], [0.005, 5.535, 5.896], [-1.954, 6.925, 5.861], [1.957, 6.94, 5.885], [0.014, 4.094, 7.841], [-0.016, 9.718, 7.862], [-1.931, 8.274, 7.818], [1.937, 8.319, 7.846], [0.013, 5.556, 9.79], [-1.856, 6.976, 9.814], [0.012, 0.073, 9.805], [1.858, 7.01, 9.857], [0.086, 2.81, 11.192], [1.02, 7.924, 11.99], [-3.753, 5.214, 12.187], [0.255, 5.562, 12.309], [2.102, 4.02, 12.986], [-1.768, 4.025, 13.058], [-1.802, 6.834, 14.06], [2.231, 6.795, 14.164], [0.196, 9.502, 15.208], [0.19, 4.026, 15.246], [0.219, 1.316, 16.246], [0.2, 6.876, 16.267], [-1.76, 8.168, 16.784], [-1.752, 2.633, 16.827], [2.176, 5.502, 17.806], [-1.77, 5.505, 17.805], [0.208, 2.749, 18.899], [0.203, 8.278, 18.893], [-3.711, 5.431, 19.904], [0.206, 5.439, 19.91], [-1.753, 4.132, 20.416], [2.167, 4.133, 20.422], [2.169, 6.814, 21.459], [-1.753, 6.816, 21.46], [0.207, 4.047, 22.523], [0.209, 9.587, 22.514]]}}], "notes_on_the_results": {"notes": ["in all of its cells the two crystals have mixed, so the interface isn't abrupt: the barrier there is that of the mixed layer found, and not of the contact's own crystal and face, and the interface energy includes the heat of that reaction, as far as this thin cell and short search let it go", "the search could add or remove atoms at the chemical potentials given, as if from a reservoir, and the interface energy includes what that gained; had the two crystals been their only source, with pure elements left over, the same cells would give −0.67 J/m², or less if those elements reacted in turn"]}, "run_times": ["structure search with the learned potential PET-MAD, 4 runs (82 to 138 atoms): 354 to 572 s each on 16 vCPUs (AMD EPYC).", "r²SCAN relaxation in our DFT code, 2 runs (84 to 88 atoms): 62 to 115 s each on 16 vCPUs (AMD EPYC, Intel Xeon).", "r²SCAN single point in our DFT code (88 atoms): 905 s on 16 vCPUs (Intel Xeon).", "r²SCAN single point in our DFT code (84 atoms): 128 s on 16 vCPUs (AMD EPYC)."]}